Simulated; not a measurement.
{"formula": "AgAlSbS4", "space_group": "Imma", "property": "Bader charges", "method": {"name": "r²SCAN, with Bader's analysis of the density", "program": "our DFT code", "known_error": "In our tests on over 100 crystals, our DFT code's and VASP's mean charges of an element differed by 0.01 e in the median, and by about 0.3 e at most, in perchlorates, where our DFT code's match a calculation with all the electrons."}, "notes": ["Sites are numbered by element in the order of the structure's list, and are given only where an element's atoms differ by 0.05 e or more.", "A Bader charge is not an oxidation state: in a salt it's usually smaller, and in an alloy it also counts how the atoms share the space.", "Our own script averages the atoms' charges, and gives any maximum of the density on a bond between two like atoms of a non-metal or metalloid to those atoms.", "Electrons between the atoms, as in an electride, count as an atom's unless the density has a maximum there.", "The values leave out spin–orbit coupling."], "structure": {"cell": {"a": 7.294, "b": 7.637, "c": 10.599}, "sites": [["Ag", "4e", 0, 0.25, 0.647], ["Al", "4c", 0.25, 0.25, 0.25], ["Sb", "4a", 0, 0, 0], ["S", "8h", 0, 0.0366, 0.2467], ["S", "8i", 0.2498, 0.25, 0.4795]], "relaxed_in": "r²SCAN", "starting_structure": "a calculated one from the Alexandria database"}, "values": {"mean_charges_e": {"Ag": 0.46, "Al": 2.35, "Sb": 1.45, "S": -1.07}, "charges_of_unlike_sites_e": {"S1": -1.16, "S2": -0.97}, "mean_basin_volumes_Å3": {"Ag": 21.9, "Al": 4.8, "Sb": 18.1, "S": 25.7}}, "ground_state": {"method": "r²SCAN", "program": "our DFT code", "energy_above_hull_meV_per_atom": 68, "magnetic_order": "none"}, "run_times": {"this_property": ["Our DFT code, r²SCAN single point with Bader charges (14 atoms, 300 k-points): 14 s on 16 vCPUs (AMD EPYC)."]}}